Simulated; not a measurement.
{"formula": "Ni0.233Ru0.767Al", "space_group": "Pm-3m", "property": "random alloy", "of": {"alloy": "Ni1-xRuxAl", "x": 0.767}, "method": {"name": "r²SCAN on a special quasirandom cell of 60 atoms, at 0 K and without the entropy of mixing", "program": "The DFT code, and icet 4.0 for the arrangement", "known_error": "We have no test on such alloys, and in our tests on six alloys of two metals, the mixing energy missed the measured or fitted one by 17 meV per atom on average, and by 48 in Cu–Au."}, "notes": ["Neither end member was found to have moments, and the cell was calculated without spin.", "The distances are means over each shared site's 8 nearest atoms.", "The formation energy is relative to ferromagnetic fcc Ni, hcp Ru and fcc Al.", "Our list of phases has no other structure of this formula, so none was compared."], "structure": {"cell": {"a": 2.958}, "sites": [[{"Ni": 0.233, "Ru": 0.767}, "1a", 0, 0, 0], ["Al", "1b", 0.5, 0.5, 0.5]], "relaxed_in": "r²SCAN", "starting_structure": "one between the relaxed NiAl and RuAl, both begun in the structure of NiAl, which is a measured one from the Crystallography Open Database"}, "values": {"mixing_energy_meV_per_atom": -39.6, "interaction_parameter_eV_per_shared_site": -0.443, "formation_energy_eV_per_atom": -0.744, "density_g_per_cm3": 7.58, "volume_Å3_per_atom": 12.94, "volume_above_vegards_law_percent": 0.4, "mean_nearest_neighbour_distances_Å": {"Ni–Al": 2.57, "Ru–Al": 2.56}}, "ground_state": {"method": "r²SCAN", "program": "dft", "energy_above_hull_meV_per_atom": 17}, "notes_on_the_results": {"notes": ["Among measured and predicted phases the hull is of NiRu2Al3 (Cmmm) and RuAl (Pm-3m), and lies 57 meV per atom below the end members in this structure, from which the mixing energy is taken.", "The mixing energy takes the end members on the cell's own k-points, and would be −40.0 meV per atom with them on their usual meshes. In our tests on small cells of metals, the k-points left errors of up to 4 meV per atom in the mixing energy.", "The structure is the supercell's average, in NiAl's symmetry, and the atoms lie up to 0.10 Å from its sites. A learned potential took the relaxation's first steps, and DFT finished it."]}, "run_times": {"this_property": ["r²SCAN single point, 14 runs: from 1 s (2 atoms, 2,048 k-points, spin-polarised, light settings) to 46 s (2 atoms, 4,200 k-points) on 4 vCPUs, summing to 2.8 min.", "r²SCAN single point (60 atoms, 140 k-points): 10 min on 16 vCPUs (AMD EPYC).", "r²SCAN relaxation, 4 runs (2 atoms): from 3 s (3,456 k-points, 4 steps) to 37 s (9,826 k-points, 4 steps) on 4 vCPUs, summing to 69 s.", "r²SCAN relaxation (60 atoms, 60 k-points, 5 steps): 20 min on 16 vCPUs (AMD EPYC).", "r²SCAN single point with band energies, 2 runs (2 atoms, bands at 288 k-points): 2 s (13×13×13 k-mesh) and 7 s (2,048 k-points) on 4 vCPUs.", "The learned potential PET-MAD, first guess at the structure, which DFT may not use (2 atoms): 12 s on 4 vCPUs (Intel Xeon).", "The learned potential PET-MAD, relaxations of the shaken end members, with the choice of their supercell (60 atoms): 41 s on 4 vCPUs (Intel Xeon).", "icet and the learned potential PET-MAD, search for a special quasirandom structure, and its relaxation to start DFT from (60 atoms): 34 s on 4 vCPUs (Intel Xeon).", "Together these used 8.3 vCPU-hours.", "Its runs, timed or not, include those on its pure end members."]}}